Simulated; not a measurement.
{"formula": "TaMo2Si6", "space_group": "C222", "property": "relaxed structure and formation energy", "method": {"name": "r²SCAN", "program": "dft", "known_error": "On alloys and other crystals with few anions or none in our tests, it missed measured formation enthalpies by 0.05 eV per atom and volumes by 1.5% on average. Its competing phases and elements may have used any of our builds. Put on one zero, their energies agreed within 0.13 meV per atom in nine of ten, but about one magnetic run in fifty ended in another state."}, "notes": ["A learned potential took the relaxation's first steps, and DFT finished it. No distortion of lower symmetry was looked for, except any that an order of spins or orbitals brings, so the crystal may be unstable against one.", "The values with spin–orbit coupling rest on a further run, with no atom moved. All the others leave it out.", "The hull is built from a list of measured and predicted phases of these elements, in the same method. Most of those were relaxed by a learned potential and then loosely by DFT, which in a few left the potential's cell as it was.", "In our tests the cohesive energies of 22 transition metals missed by 0.4 eV per atom on average, and a compound carries its elements' errors in proportion.", "The states at the Fermi level are averaged over about 0.1 eV.", "A label such as Si1 counts that element's sites, in the structure's order.", "The formation energy is relative to bcc Ta, bcc Mo and diamond Si.", "Our list of phases has no other structure of this formula, so none was compared."], "structure": {"cell": {"a": 4.678, "b": 8.047, "c": 6.533}, "sites": [["Ta", "2a", 0, 0, 0], ["Mo", "4k", 0.25, 0.25, 0.6652], ["Si", "4g", 0, 0.3374, 0], ["Si", "8l", 0.2415, 0.418, 0.3348]], "relaxed_in": "r²SCAN", "before_relaxation": {"source": "a calculated one from the Alexandria database", "space_group": "C222", "cell": {"a": 4.709, "b": 8.098, "c": 6.566}, "sites": [["Ta", "2a", 0, 0, 0], ["Mo", "4k", 0.25, 0.25, 0.6654], ["Si", "4g", 0, 0.3374, 0], ["Si", "8l", 0.2416, 0.4179, 0.3349]]}}, "values": {"formation_energy_eV_per_atom": -0.429, "energy_above_hull_meV_per_atom": 39, "cohesive_energy_eV_per_atom": 5.68, "band_gap_eV": 0.0, "states_at_fermi_level_per_eV_per_atom": 0.25, "unenhanced_sommerfeld_coefficient_mJ_per_K2_per_mol_of_atoms": 0.6, "density_g_per_cm3": 7.31, "volume_Å3_per_atom": 13.66, "magnetic_order": "none", "formation_energy_with_spin_orbit_eV_per_atom": -0.426, "band_gap_with_spin_orbit_eV": 0.0, "states_at_fermi_level_with_spin_orbit_per_eV_per_atom": 0.26, "dimensions_of_bonding": 3, "is_polar": false, "nearest_neighbours_Å": {"Si–Si": 2.53, "Mo–Si": 2.55, "Ta–Si": 2.59}, "neighbours": {"Ta": "10 Si (4 at 2.59, 4 at 2.68 and 2 at 2.72 Å) and 4 Mo at 3.19 Å", "Mo": "10 Si at 2.55 to 2.74 Å, 2 Mo at 3.18 Å and 2 Ta at 3.19 Å", "Si1": "5 Si (2 at 2.55, 1 at 2.62 and 2 at 2.73 Å), 2 Mo at 2.58 Å and 3 Ta (2 at 2.68 and 1 at 2.72 Å)", "Si2": "5 Si at 2.53 to 2.75 Å, 4 Mo (1 at 2.55, 2 at 2.67 and 1 at 2.74 Å) and 1 Ta at 2.59 Å"}, "lowest_mixture_of_other_formulas": [{"formula": "MoSi2", "space_group": "I4/mmm", "share_of_atoms": 0.667, "formation_energy_eV_per_atom": -0.471, "structure_is_from": "the Materials Project"}, {"formula": "TaSi2", "space_group": "P6_422", "share_of_atoms": 0.333, "formation_energy_eV_per_atom": -0.46, "structure_is_from": "the Materials Project"}], "energy_above_that_mixture_meV_per_atom": 39}, "notes_on_the_results": {"notes": ["No lower state came from starting with parallel or opposed spins."]}, "run_times": {"relaxation_and_ground_state": ["The learned potential PET-MAD, first guess at the structure, which DFT may not use (9 atoms): 9 s on 4 vCPUs (AMD EPYC).", "r²SCAN single point, 6 runs (9 atoms): from 7 s (288 k-points, light settings) to 17 s (756 k-points) on 4 vCPUs (AMD EPYC), summing to 78 s.", "r²SCAN single point, 5 runs (spin-polarised, light settings): from 9 s (9 atoms, 288 k-points) to 15 s (18 atoms, 144 k-points) on 16 vCPUs (AMD EPYC), summing to 64 s.", "r²SCAN relaxation (9 atoms, 320 k-points, 6 steps): 9 s on 16 vCPUs (AMD EPYC).", "r²SCAN single point with band energies (9 atoms, 360 k-points, bands at 301 k-points): 11 s on 16 vCPUs (AMD EPYC).", "r²SCAN single point with density of states (9 atoms, 180 k-points, 1,440-point k-mesh for the density of states): 10 s on 16 vCPUs (AMD EPYC).", "r²SCAN+SOC single point with density of states (9 atoms, 180 k-points, 1,440-point k-mesh for the density of states): 25 s on 16 vCPUs (AMD EPYC).", "Together these used 38 vCPU-minutes."]}}